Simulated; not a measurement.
{"formula": "Mg3HgSe4", "space_group": "Pmn2_1", "property": "Raman spectrum", "method": {"name": "harmonic modes at Γ, from force constants by displacements in r²SCAN+rVV10, and Born charges and Raman tensors by perturbation theory in r²SCAN, with Placzek's formula for a powder's areas at 532 nm and 300 K, off resonance", "program": "The DFT code, with our own scripts for the modes, their symmetries and their areas", "known_error": "In our tests on 40 insulators, half of 110 measured Raman lines were met within 1.4%, and nine in ten within 7%; the line of largest area was the one that is measured strongest in 8 of 10 crystals (whose spectra we took from memory), and no efficiency was set against a measured one."}, "notes": ["Strongest means of largest area. Widths aren't calculated, and a narrow line may stand taller.", "Only a few kinds of bond are examined in naming a mode's motion, so it may also stretch others.", "Stability away from Γ wasn't calculated.", "The values leave out spin–orbit coupling.", "The remaining notes are on the crystal's structure and ground state.", "The gap in r²SCAN+rVV10 is typically 20 to 30% too narrow, by our tests."], "caution": "Some of these results are doubtful; see the notes after them.", "structure": {"cell": {"a": 8.466, "b": 7.33, "c": 6.896}, "sites": [["Mg", "2a", 0, 0.1674, 0], ["Mg", "4b", 0.2496, 0.3337, 0.4996], ["Hg", "2a", 0, 0.833, 0.5028], ["Se", "2a", 0, 0.1767, 0.372], ["Se", "2a", 0, 0.8342, 0.8905], ["Se", "4b", 0.2425, 0.3378, 0.8718]], "relaxed_in": "r²SCAN+rVV10", "starting_structure": "a calculated one from the Alexandria database"}, "values": {"lines_allowed_by_symmetry": 45, "strongest_line_cm-1": 53, "strongest_line_percent_of_area": 24, "strongest_line_efficiency_1e-9_per_cm_per_sr": 260, "total_efficiency_1e-9_per_cm_per_sr": 1100, "lines": [{"frequency_cm-1": 29, "symmetry": "A2", "area_percent_of_strongest": null, "kinetic_energy_and_motion": "Hg 72%, Se 25%"}, {"frequency_cm-1": 32, "symmetry": "A1", "area_percent_of_strongest": null, "kinetic_energy_and_motion": "Hg 74%, Se 23%"}, {"frequency_cm-1": 39, "symmetry": "B2", "area_percent_of_strongest": null, "kinetic_energy_and_motion": "Hg 80%, Se 18%"}, {"frequency_cm-1": 46, "symmetry": "B1", "area_percent_of_strongest": null, "kinetic_energy_and_motion": "Hg 44%, Se 42%"}, {"frequency_cm-1": 52, "symmetry": "A2", "area_percent_of_strongest": 27, "kinetic_energy_and_motion": "Se 77%, Mg 23%"}, {"frequency_cm-1": 53, "symmetry": "A1", "area_percent_of_strongest": 100, "kinetic_energy_and_motion": "Hg 50%, Se 38%"}, {"frequency_cm-1": 56, "symmetry": "B2", "area_percent_of_strongest": 41, "kinetic_energy_and_motion": "Hg 49%, Se 39%"}, {"frequency_cm-1": 65, "symmetry": "A1", "area_percent_of_strongest": 45, "kinetic_energy_and_motion": "Se 71%, Mg 21%"}, {"frequency_cm-1": 76, "symmetry": "A2", "area_percent_of_strongest": "<1", "kinetic_energy_and_motion": "Se 75%, Mg 24%"}, {"frequency_cm-1": 81, "symmetry": "B2", "area_percent_of_strongest": 4, "kinetic_energy_and_motion": "Se 76%, Mg 24%"}, {"frequency_cm-1": 81, "symmetry": "B1", "area_percent_of_strongest": 2, "kinetic_energy_and_motion": "Se 76%, Mg 24%"}, {"frequency_cm-1": 93, "symmetry": "A2", "area_percent_of_strongest": 4, "kinetic_energy_and_motion": "Se 72%, Mg 22%"}, {"frequency_cm-1": 98, "symmetry": "B1", "area_percent_of_strongest": 2, "kinetic_energy_and_motion": "Se 72%, Mg 24%"}, {"frequency_cm-1": 101, "symmetry": "A1", "area_percent_of_strongest": 5, "kinetic_energy_and_motion": "Se 76%, Mg 23%"}, {"frequency_cm-1": 130, "symmetry": "A2", "area_percent_of_strongest": 5, "kinetic_energy_and_motion": "Se 76%, Mg 16%"}, {"frequency_cm-1": 130, "symmetry": "B2", "area_percent_of_strongest": 1, "kinetic_energy_and_motion": "Se 86%"}, {"frequency_cm-1": 137, "symmetry": "B2", "area_percent_of_strongest": 2, "kinetic_energy_and_motion": "Se 83%"}, {"frequency_cm-1": 147, "symmetry": "B1", "area_percent_of_strongest": 3, "kinetic_energy_and_motion": "Se 77%, Hg 18%; stretches Hg–Se"}, {"frequency_cm-1": 151, "symmetry": "A1", "area_percent_of_strongest": 5, "kinetic_energy_and_motion": "Se 80%, Hg 16%; stretches Hg–Se"}, {"frequency_cm-1": 153, "symmetry": "A2", "area_percent_of_strongest": "<1", "kinetic_energy_and_motion": "Se 87%; stretches Hg–Se"}, {"frequency_cm-1": 155, "symmetry": "B2", "area_percent_of_strongest": "<1", "kinetic_energy_and_motion": "Se 88%; stretches Hg–Se"}, {"frequency_cm-1": 156, "symmetry": "A1", "area_percent_of_strongest": 55, "kinetic_energy_and_motion": "Se 86%; stretches Hg–Se"}, {"frequency_cm-1": 161, "symmetry": "A1", "area_percent_of_strongest": 77, "kinetic_energy_and_motion": "Se 96%; stretches Hg–Se"}, {"frequency_cm-1": 163, "symmetry": "B1", "area_percent_of_strongest": 3, "kinetic_energy_and_motion": "Se 100%"}, {"frequency_cm-1": 165, "symmetry": "B2", "area_percent_of_strongest": 7, "kinetic_energy_and_motion": "Se 88%; stretches Hg–Se"}, {"frequency_cm-1": 169, "symmetry": "A1", "area_percent_of_strongest": 19, "kinetic_energy_and_motion": "Se 97%"}, {"frequency_cm-1": 172, "symmetry": "B2", "area_percent_of_strongest": "<1", "kinetic_energy_and_motion": "Se 94%"}, {"frequency_cm-1": 271, "symmetry": "B1", "area_percent_of_strongest": "<1", "kinetic_energy_and_motion": "Mg 89%; stretches Mg–Se"}, {"frequency_cm-1": 273, "symmetry": "A2", "area_percent_of_strongest": "<1", "kinetic_energy_and_motion": "Mg 74%, Se 26%; stretches Mg–Se"}, {"frequency_cm-1": 274, "symmetry": "B1", "area_percent_of_strongest": 2, "kinetic_energy_and_motion": "Mg 75%, Se 25%; stretches Mg–Se"}, {"frequency_cm-1": 274, "symmetry": "A1", "area_percent_of_strongest": "<1", "kinetic_energy_and_motion": "Mg 83%, Se 17%; stretches Mg–Se"}, {"frequency_cm-1": 275, "symmetry": "A2", "area_percent_of_strongest": 1, "kinetic_energy_and_motion": "Mg 76%, Se 24%; stretches Mg–Se"}, {"frequency_cm-1": 275, "symmetry": "B2", "area_percent_of_strongest": 1, "kinetic_energy_and_motion": "Mg 76%, Se 24%; stretches Mg–Se"}, {"frequency_cm-1": 276, "symmetry": "A1", "area_percent_of_strongest": 1, "kinetic_energy_and_motion": "Mg 77%, Se 23%; stretches Mg–Se"}, {"frequency_cm-1": 278, "symmetry": "A1", "area_percent_of_strongest": "<1", "kinetic_energy_and_motion": "Mg 85%, Se 15%; stretches Mg–Se"}, {"frequency_cm-1": 280, "symmetry": "B1", "area_percent_of_strongest": "<1", "kinetic_energy_and_motion": "Mg 80%, Se 20%; stretches Mg–Se"}, {"frequency_cm-1": 281, "symmetry": "A2", "area_percent_of_strongest": "<1", "kinetic_energy_and_motion": "Mg 77%, Se 23%; stretches Mg–Se"}, {"frequency_cm-1": 283, "symmetry": "B1", "area_percent_of_strongest": "<1", "kinetic_energy_and_motion": "Mg 77%, Se 23%; stretches Mg–Se"}, {"frequency_cm-1": 284, "symmetry": "A1", "area_percent_of_strongest": 1, "kinetic_energy_and_motion": "Mg 88%; stretches Mg–Se"}, {"frequency_cm-1": 284, "symmetry": "B2", "area_percent_of_strongest": "<1", "kinetic_energy_and_motion": "Mg 78%, Se 22%; stretches Mg–Se"}, {"frequency_cm-1": 284, "symmetry": "A2", "area_percent_of_strongest": "<1", "kinetic_energy_and_motion": "Mg 84%, Se 16%; stretches Mg–Se"}, {"frequency_cm-1": 288, "symmetry": "B2", "area_percent_of_strongest": "<1", "kinetic_energy_and_motion": "Mg 89%; stretches Mg–Se"}, {"frequency_cm-1": 292, "symmetry": "A1", "area_percent_of_strongest": 2, "kinetic_energy_and_motion": "Mg 87%; stretches Mg–Se"}, {"frequency_cm-1": 292, "symmetry": "B2", "area_percent_of_strongest": "<1", "kinetic_energy_and_motion": "Mg 89%; stretches Mg–Se"}, {"frequency_cm-1": 308, "symmetry": "B2", "area_percent_of_strongest": "<1", "kinetic_energy_and_motion": "Mg 92%; stretches Mg–Se"}], "optical_modes_by_where_symmetry_allows_them": {"Raman": "10A2", "Raman and infrared": "13A1 + 9B1 + 13B2"}, "mean_electronic_permittivity": 5.17}, "ground_state": {"method": "r²SCAN+rVV10", "program": "dft", "energy_above_hull_meV_per_atom": 30, "magnetic_order": "none"}, "notes_on_the_results": {"notes": ["Its lines under 50 cm⁻¹ aren't counted among the strongest, in the shares or in the efficiencies. They lie close to the laser's own line, and their areas go nearly as the inverse square of an unsure frequency. As calculated, and in percent of the strongest line above 50 cm⁻¹, those areas are 55 at 29, 60 at 32, under 1 at 39 and 38 at 46 cm⁻¹.", "The line at 161 cm⁻¹ is 77% as strong as the strongest, so the calculation's error could make them change places.", "A spectrum might not resolve the strongest and the line at 51.8 cm⁻¹. As one line, they would have an efficiency of 330 × 10⁻⁹ per cm and steradian, but only vibrations that symmetry makes equal count as one line here.", "In the vibration at 53 cm⁻¹, with the largest move of an atom taken as 0.1 Å, the first-order changes of length include −0.03 to +0.08 Å for Hg–Se (2.67 to 2.68 Å long).", "For the three strongest lines above 50 cm⁻¹, the sites with at least 15% of the kinetic energy are: Hg (50%) and Se3 (24%) in the A1 line at 53 cm⁻¹; Se3 (77%) in the A1 line at 161 cm⁻¹; Se2 (81%) in the A1 line at 156 cm⁻¹. An element's sites are numbered in the structure's order.", "With a least direct gap of only 2.10 eV in r²SCAN+rVV10, the Raman strengths are rough, and in our test a gap of 1.2 eV gave ZnO the wrong strongest line. They grow fast as a gap narrows, so any error in the gap shows in them, and a laser of 2.33 eV that is near the real gap, or above it, gives other strengths, by resonance.", "Polar modes are given at their transverse frequencies, with only the Raman area that is scattered within about 15 cm⁻¹ of those. Their longitudinal and oblique waves scatter at other frequencies, up to 333 cm⁻¹, and are left out of the lines, the total and the shares."]}, "run_times": {"this_property": ["r²SCAN+rVV10 finite-difference Γ-point phonons with their ground state (16 atoms, 36 k-points): 2.5 min on 16 vCPUs (AMD EPYC).", "r²SCAN DFPT permittivity and Born charges with their ground state (16 atoms, 36 k-points, further k-points of its own for the field's response): 64 s on 16 vCPUs (AMD EPYC).", "r²SCAN DFPT Raman tensors and χ⁽²⁾ with their ground state (16 atoms, 48 k-points, 150-point k-mesh for the density and further k-points of its own for the field's response): 9.7 min on 16 vCPUs (AMD EPYC).", "Together these used 3.6 vCPU-hours."]}}